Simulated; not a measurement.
{"subject": "Diffusion of Se along the Σ7 (21-30)[0001] symmetric tilt boundary of Ru (hcp)", "series": ["Solutes and the host's own atoms diffusing along the Σ7 (21-30)[0001] symmetric tilt boundary of Ru (hcp), in which the moving element changes", "Diffusion of Se along grain boundaries of Ru (hcp), in which the boundary changes", "Diffusion of Se along the Σ7 (21-30)[0001] symmetric tilt boundary of metals, in which the host changes"], "method": "Plane-wave PAW r²SCAN, at a cutoff of 450 eV, with no spin–orbit coupling, zero-point energy, tunnelling or entropy. The periodic cell has 108 sites and one defect, 8.3 Å from its images. Its size is fixed, as are the atoms at its second boundary, 12.2 Å away. The perfect crystal's cell has 96 sites, and meshes that are about as dense. A learned potential proposed the defect's forms and the hops between them, some of several atoms at once, within about 4.5 Å of the boundary. An optimiser of ours then relaxed on r²SCAN's forces the forms that might be lowest, and the forms and saddles of the lowest routes, aiming at 0.03 eV/Å, on 6 k-points and with a Gaussian smearing of 0.25 eV. Those runs had no spin. It passed by those of the host's hops that the potential, corrected by the case's DFT results, put about 0.3 eV or more under their route's top. For some lesser hop it found only a path that stays under the route's top, and no saddle. Hops in which atoms pass from site to site in a ring round the cell were left out. Each relaxed hop was traced from end to end, in steps that move no atom by more than about 1 Å, so a short one may have no points but its ends and its top. No frequencies were calculated. Each energy is a single point on 39 k-points, with a search for lower electronic states, extrapolated from a smearing of 0.15 eV. There the program solves a few k-points and interpolates to the rest, and the search's trials take a coarser mesh. The other methods are such single points on r²SCAN's deciding structures, on 39 k-points, scaled to their own volume of Ru: PBEsol (360 eV, lengths × 0.9954) and RPBE (360 eV, lengths × 1.0116). Lengths, charges and moments are r²SCAN's. A route is a chain of hops that carries Se on without end, at least partly along the named direction, and its migration barrier is its highest point over that defect's lowest form. A guest and its vacancy or extra atom travel together, within about half the cell's width, so routes on which they part are left out. Each activation energy counts from the lowest state in its own cell, so where the boundary binds the mover it can have a higher one than the crystal and still carry more. An activation energy adds the cost of forming that defect from the lowest state of Se in the same cell, with the host's atoms taken from or given to the perfect crystal.", "known_errors": "In random cases without a gap, a second search, twice as hard and on another potential, changed the easiest direction's value by 0.03 eV on average (2% of the mean value), and by over 0.1 eV in 4 of 32, and the other direction's by 0.02 eV on average (1% of the mean value), and by over 0.1 eV in 3 of 32. In tests, mostly of metals' grain boundaries, a new search in a cell of about twice the area changed the easiest direction's value by 0.15 eV on average (8% of the mean value), and by over 0.1 eV in 7 of 12, and the other direction's by 0.13 eV on average (6% of the mean value), and by over 0.1 eV in 3 of 11. One ordered boundary or interface at 0 K isn't a real one, which is more disordered and has many routes.", "lab_check": "This sort missed its lab check, of activation energies in metals. Differences between guests in one metal were off by 0.41 eV, or 148% of their measured size. Differences between metals' self-diffusion were off by 0.50 eV, or 54% of their measured size. Most guests' measurements are of the triple product, which includes segregation, and were compared with the route's top over the guest in the perfect crystal. The median of three of our higher-energy boundaries stood for a polycrystal. Each was taken in its easiest direction, though a real polycrystal needs the harder ones too.", "clean_boundary": {"method": "r²SCAN", "crystal": "hcp", "sigma": 7, "disorientation_deg": 21.79, "energy_J_m2": 1.841, "excess_volume_A": 0.29, "work_of_separation_J_m2": 5.22, "roomiest_hole_radius_A": 2.02, "roomiest_hole_radius_in_the_bulk_A": 1.89, "repeat_in_coincidence_cells": 1, "found_by": "A search of 1,330 trials on interatomic potentials, ranked by the learned PET-MAD, varied the grains' slide, the boundary's number of atoms and its repeat, at the crystal's composition. r²SCAN relaxed the lowest candidates, and this is the lowest of those that ended soundly, or the simplest that ties with it."}, "doubts": ["Some of these results are doubtful; see the notes after them."], "in_the_perfect_crystal": [{"defect": "Se on a site", "searched": {"PET-MAD": {"starts": 5, "forms": 1}, "r²SCAN": {"forms": 1}}, "forms": [{"form": "A", "Se": {"neighbours_A": {"Ru": [2.67, 2.67, 2.67, 2.67, 2.68, 2.68, 2.75, 2.75, 2.76, 2.76, 2.76, 2.76]}, "next_atom_beyond_those_A": 3.78, "Voronoi_volume_A3": 14.1, "from_the_nearest_Ru_site_A": 0.01, "Bader_charge_e": -0.33}, "over_the_lowest_form_eV": {"r²SCAN": 0.0}}], "lowest_form_over_the_lowest_state_of_Se_here_eV": {"r²SCAN": 0.0, "PBEsol": 0.0, "RPBE": 0.0}}, {"defect": "Se in place of Ru, with one Ru vacancy", "searched": {"PET-MAD": {"starts": 40, "forms": 11, "paths": 32}, "r²SCAN": {"forms": 2, "paths": 2, "further_tops_looked_at": 1}}, "forms": [{"form": "A", "Se": {"neighbours_A": {"Ru": [2.53, 2.53, 2.55, 2.55, 2.78, 2.78, 2.81, 2.95, 2.95, 2.96, 2.96]}, "next_atom_beyond_those_A": 3.55, "Voronoi_volume_A3": 16.0, "from_the_nearest_Ru_site_A": 0.37, "Bader_charge_e": -0.33}, "emptiest_Ru_site_before_it_was_emptied": {"neighbours_A": {"Ru": [2.64, 2.64, 2.64, 2.64, 2.64, 2.64, 2.7, 2.7, 2.7, 2.7, 2.7, 2.7]}, "next_atom_beyond_those_A": 3.78, "Voronoi_volume_A3": 13.5}, "nearest_atom_to_that_site_now_A": 2.27, "Se_to_that_A": 2.27, "over_the_lowest_form_eV": {"r²SCAN": 0.0}}, {"form": "B", "Se": {"neighbours_A": {"Ru": [2.56, 2.56, 2.61, 2.64, 2.7, 2.7, 2.8, 2.8, 2.87, 2.93, 3.05]}, "next_atom_beyond_those_A": 3.59, "Voronoi_volume_A3": 15.7, "from_the_nearest_Ru_site_A": 0.28, "Bader_charge_e": -0.35}, "emptiest_Ru_site_before_it_was_emptied": {"neighbours_A": {"Ru": [2.64, 2.64, 2.64, 2.64, 2.64, 2.64, 2.7, 2.7, 2.7, 2.7, 2.7, 2.7]}, "next_atom_beyond_those_A": 3.78, "Voronoi_volume_A3": 13.5}, "nearest_atom_to_that_site_now_A": 2.42, "Se_to_that_A": 2.42, "over_the_lowest_form_eV": {"r²SCAN": 0.12}}], "lowest_form_over_the_lowest_state_of_Se_here_eV": {"r²SCAN": 1.99, "PBEsol": 2.25, "RPBE": 1.89}, "main_hops": [{"hop": 1, "between_forms": ["A", "A"], "atoms_that_move_A": [["Se", 1.9]], "Se_at_the_top": {"neighbours_A": {"Ru": [2.39, 2.39, 2.39, 2.39]}, "next_atom_beyond_those_A": 3.03, "Voronoi_volume_A3": 17.2, "Bader_charge_e": -0.24}, "top_over_its_two_ends_eV": {"r²SCAN": [0.16, 0.16]}, "top_over_the_lowest_form_eV": {"r²SCAN": 0.16}}, {"hop": 2, "between_forms": ["A", "B"], "atoms_that_move_A": [["Ru", 2.67]], "Ru_at_the_top": {"neighbours_A": {"Se": [2.38], "Ru": [2.45, 2.5, 2.63, 2.8, 2.86]}, "next_atom_beyond_those_A": 3.13, "Voronoi_volume_A3": 17.5, "Bader_charge_e": 0.08}, "top_over_its_two_ends_eV": {"r²SCAN": [2.05, 1.92]}, "top_over_the_lowest_form_eV": {"r²SCAN": 2.05}}], "lowest_route_in_any_direction": {"hops_in_a_repeat": 6, "repeat_A": 4.26, "highest_hop": 2, "migration_barrier_eV": {"r²SCAN": 2.05, "PBEsol": 2.08, "RPBE": 1.89}}}, {"defect": "Se as an interstitial, or on a site beside an interstitial Ru atom", "not_calculated": "The learned potential put this defect's forms, and any routes that it found, over 1 eV above another's."}], "at_the_boundary": [{"defect": "Se on a site", "searched": {"PET-MAD": {"starts": 35, "forms": 19}, "r²SCAN": {"forms": 2}}, "forms": [{"form": "A", "Se": {"height_A": 0.72, "neighbours_A": {"Ru": [2.37, 2.45, 2.47, 2.57, 2.58, 2.61, 2.7, 2.71, 2.86]}, "next_atom_beyond_those_A": 3.27, "Voronoi_volume_A3": 14.0, "from_the_nearest_Ru_site_A": 0.17, "Bader_charge_e": -0.35}, "over_the_lowest_form_eV": {"r²SCAN": 0.0}}], "lowest_form_over_the_lowest_state_of_Se_here_eV": {"r²SCAN": 0.0, "PBEsol": 0.0, "RPBE": 0.0}}, {"defect": "Se in place of Ru, with one Ru vacancy", "searched": {"PET-MAD": {"starts": 292, "forms": 287, "paths": 855}, "r²SCAN": {"forms": 39, "paths": 36, "further_tops_looked_at": 41}}, "forms": [{"form": "A", "Se": {"height_A": 0.73, "neighbours_A": {"Ru": [2.34, 2.38, 2.4, 2.57, 2.58, 2.66, 2.67, 2.71, 2.88]}, "next_atom_beyond_those_A": 3.23, "Voronoi_volume_A3": 13.6, "from_the_nearest_Ru_site_A": 0.13, "Bader_charge_e": -0.32}, "emptiest_Ru_site_before_it_was_emptied": {"height_A": 0.61, "neighbours_A": {"Ru": [2.38, 2.41, 2.55, 2.62, 2.62, 2.65, 2.65, 2.69, 2.91, 3.07, 3.07]}, "next_atom_beyond_those_A": 3.51, "Voronoi_volume_A3": 14.0}, "nearest_atom_to_that_site_now_A": 2.13, "Se_to_that_A": 4.26, "over_the_lowest_form_eV": {"r²SCAN": 0.0}}, {"form": "B", "Se": {"height_A": 0.75, "neighbours_A": {"Ru": [2.48, 2.51, 2.62, 2.69, 2.88, 3.01]}, "next_atom_beyond_those_A": 3.27, "Voronoi_volume_A3": 19.0, "from_the_nearest_Ru_site_A": 1.03, "Bader_charge_e": -0.31}, "emptiest_Ru_site_before_it_was_emptied": {"height_A": 0.61, "neighbours_A": {"Ru": [2.38, 2.41, 2.55, 2.62, 2.62, 2.65, 2.65, 2.69, 2.91, 3.07, 3.07]}, "next_atom_beyond_those_A": 3.51, "Voronoi_volume_A3": 14.0}, "nearest_atom_to_that_site_now_A": 1.72, "Se_to_that_A": 1.72, "over_the_lowest_form_eV": {"r²SCAN": 0.41}}, {"form": "C", "Se": {"height_A": 0.62, "neighbours_A": {"Ru": [2.45, 2.47, 2.47, 2.48, 2.58]}, "next_atom_beyond_those_A": 2.92, "Voronoi_volume_A3": 16.1, "from_the_nearest_Ru_site_A": 0.97, "Bader_charge_e": -0.33}, "emptiest_Ru_site_before_it_was_emptied": {"height_A": 0.61, "neighbours_A": {"Ru": [2.38, 2.41, 2.55, 2.62, 2.62, 2.65, 2.65, 2.69, 2.91, 3.07, 3.07]}, "next_atom_beyond_those_A": 3.51, "Voronoi_volume_A3": 14.0}, "nearest_atom_to_that_site_now_A": 1.24, "Se_to_that_A": 3.43, "host_atoms_well_off_their_sites": 1, "over_the_lowest_form_eV": {"r²SCAN": 1.16}}, {"form": "D", "Se": {"height_A": 0.51, "neighbours_A": {"Ru": [2.64, 2.64, 2.65, 2.65, 2.66, 2.69, 2.69, 2.74, 2.75, 2.9, 2.95]}, "next_atom_beyond_those_A": 3.6, "Voronoi_volume_A3": 15.0, "from_the_nearest_Ru_site_A": 0.1, "Bader_charge_e": -0.39}, "emptiest_Ru_site_before_it_was_emptied": {"height_A": 0.61, "neighbours_A": {"Ru": [2.38, 2.41, 2.55, 2.62, 2.62, 2.65, 2.65, 2.69, 2.91, 3.07, 3.07]}, "next_atom_beyond_those_A": 3.51, "Voronoi_volume_A3": 14.0}, "nearest_atom_to_that_site_now_A": 2.14, "Se_to_that_A": 2.92, "over_the_lowest_form_eV": {"r²SCAN": 1.73}}, {"form": "E", "Se": {"height_A": 0.49, "neighbours_A": {"Ru": [2.5, 2.52, 2.53, 2.59, 2.62, 2.72, 2.76, 3.01, 3.02, 3.11]}, "next_atom_beyond_those_A": 3.22, "Voronoi_volume_A3": 15.6, "from_the_nearest_Ru_site_A": 0.36, "Bader_charge_e": -0.35}, "emptiest_Ru_site_before_it_was_emptied": {"height_A": 0.56, "neighbours_A": {"Ru": [2.56, 2.59, 2.61, 2.62, 2.65, 2.65, 2.65, 2.66, 2.66, 2.66, 2.66]}, "next_atom_beyond_those_A": 3.6, "Voronoi_volume_A3": 13.4}, "nearest_atom_to_that_site_now_A": 2.45, "Se_to_that_A": 2.78, "over_the_lowest_form_eV": {"r²SCAN": 1.8}}, {"form": "F", "Se": {"height_A": 1.1, "neighbours_A": {"Ru": [2.5, 2.52, 2.54, 2.61, 2.69, 2.7, 2.79, 2.87, 3.0]}, "next_atom_beyond_those_A": 3.27, "Voronoi_volume_A3": 16.2, "from_the_nearest_Ru_site_A": 0.34, "Bader_charge_e": -0.35}, "emptiest_Ru_site_before_it_was_emptied": {"height_A": 2.08, "neighbours_A": {"Ru": [2.64, 2.64, 2.65, 2.65, 2.67, 2.69, 2.71, 2.71, 2.71, 2.74, 2.77, 2.79]}, "next_atom_beyond_those_A": 3.6, "Voronoi_volume_A3": 13.9}, "nearest_atom_to_that_site_now_A": 2.45, "Se_to_that_A": 2.45, "over_the_lowest_form_eV": {"r²SCAN": 2.02}}], "lowest_form_over_the_lowest_state_of_Se_here_eV": {"r²SCAN": 0.9, "PBEsol": 1.02, "RPBE": 0.87}, "main_hops": [{"hop": 1, "between_forms": ["B", "A"], "atoms_that_move_A": [["Ru", 2.52], ["Ru", 2.51], ["Ru", 2.17], ["Se", 1.77]], "Se_at_the_top": {"height_A": 0.67, "neighbours_A": {"Ru": [2.4, 2.52, 2.52, 2.56, 2.63, 2.85, 2.95]}, "next_atom_beyond_those_A": 3.07, "Voronoi_volume_A3": 16.4, "Bader_charge_e": -0.29}, "top_over_its_two_ends_eV": {"r²SCAN": [1.42, 1.83]}, "top_over_the_lowest_form_eV": {"r²SCAN": 1.83}}, {"hop": 2, "between_forms": ["C", "one that isn't listed"], "atoms_that_move_A": [["Ru", 2.43], ["Ru", 1.17]], "Ru_at_the_top": {"height_A": 0.25, "neighbours_A": {"Ru": [2.32, 2.39, 2.53, 2.61, 2.66, 2.68, 2.87, 3.02]}, "next_atom_beyond_those_A": 3.36, "Voronoi_volume_A3": 16.0, "Bader_charge_e": 0.03}, "top_over_the_lowest_form_eV": {"r²SCAN": 2.51}}, {"hop": 3, "between_forms": ["one that isn't listed", "C"], "atoms_that_move_A": [["Ru", 2.78], ["Ru", 1.25]], "Ru_at_the_top": {"height_A": 1.41, "neighbours_A": {"Se": [2.38], "Ru": [2.4, 2.5, 2.54, 2.59, 2.75, 2.78]}, "next_atom_beyond_those_A": 3.21, "Voronoi_volume_A3": 16.3, "Bader_charge_e": 0.06}, "top_over_the_lowest_form_eV": {"r²SCAN": 2.55}}, {"hop": 4, "between_forms": ["F", "C"], "atoms_that_move_A": [["Ru", 2.67], ["Ru", 1.28], ["Se", 1.17]], "Se_at_the_top": {"height_A": 0.6, "neighbours_A": {"Ru": [2.47, 2.47, 2.48, 2.48, 2.55]}, "next_atom_beyond_those_A": 2.92, "Voronoi_volume_A3": 16.0, "Bader_charge_e": -0.35}, "top_over_its_two_ends_eV": {"r²SCAN": [0.55, 1.4]}, "top_over_the_lowest_form_eV": {"r²SCAN": 2.56}}, {"hop": 5, "between_forms": ["D", "E"], "atoms_that_move_A": [["Ru", 2.57]], "Ru_at_the_top": {"height_A": 0.11, "neighbours_A": {"Ru": [2.31, 2.43, 2.6], "Se": [2.39]}, "next_atom_beyond_those_A": 2.88, "Voronoi_volume_A3": 16.8, "Bader_charge_e": 0.06}, "top_over_its_two_ends_eV": {"r²SCAN": [0.9, 0.83]}, "top_over_the_lowest_form_eV": {"r²SCAN": 2.63}}], "lowest_route_along_[0001]": {"hops_in_a_repeat": 6, "repeat_A": {"[0001]": 4.26, "[4-510]": 0.0}, "highest_hop": 1, "migration_barrier_eV": {"r²SCAN": 1.83, "PBEsol": 2.13, "RPBE": 1.76}}, "lowest_route_along_[4-510]": {"hops_in_a_repeat": 15, "repeat_A": {"[0001]": 0.0, "[4-510]": 7.15}, "highest_hop": 5, "migration_barrier_eV": {"r²SCAN": 2.63, "PBEsol": 2.74, "RPBE": 2.41}}}, {"defect": "Se as an interstitial, or on a site beside an interstitial Ru atom", "searched": {"PET-MAD": {"starts": 214, "forms": 90, "paths": 978}, "r²SCAN": {"forms": 20, "paths": 16, "further_tops_looked_at": 35}}, "forms": [{"form": "A", "Se": {"height_A": 0.59, "neighbours_A": {"Ru": [2.26, 2.3, 2.31, 2.45, 2.46]}, "next_atom_beyond_those_A": 2.92, "Voronoi_volume_A3": 14.0, "from_the_nearest_Ru_site_A": 1.35, "Bader_charge_e": -0.23}, "host_atoms_well_off_their_sites": 1, "over_the_lowest_form_eV": {"r²SCAN": 0.0}}, {"form": "B", "Se": {"height_A": 0.59, "neighbours_A": {"Ru": [2.26, 2.3, 2.31, 2.45, 2.46]}, "next_atom_beyond_those_A": 2.92, "Voronoi_volume_A3": 14.0, "from_the_nearest_Ru_site_A": 1.35, "Bader_charge_e": -0.23}, "host_atoms_well_off_their_sites": 1, "over_the_lowest_form_eV": {"r²SCAN": 0.0}}, {"form": "C", "Se": {"height_A": 0.63, "neighbours_A": {"Ru": [2.24, 2.32, 2.35, 2.39, 2.52, 2.65, 2.78, 2.83]}, "next_atom_beyond_those_A": 2.96, "Voronoi_volume_A3": 13.1, "from_the_nearest_Ru_site_A": 1.69, "Bader_charge_e": -0.28}, "over_the_lowest_form_eV": {"r²SCAN": 0.16}}, {"form": "D", "Se": {"height_A": 2.06, "neighbours_A": {"Ru": [2.57, 2.59, 2.6, 2.63, 2.66, 2.66, 2.66, 2.67, 2.73, 2.74, 2.93]}, "next_atom_beyond_those_A": 3.66, "Voronoi_volume_A3": 14.3, "from_the_nearest_Ru_site_A": 0.1, "Bader_charge_e": -0.36}, "Ru_atom_farthest_off_a_site": {"height_A": 0.46, "neighbours_A": {"Ru": [2.14, 2.48, 2.52, 2.55, 2.55, 2.57, 2.62, 2.62, 2.65]}, "next_atom_beyond_those_A": 3.43, "Voronoi_volume_A3": 13.0, "from_the_nearest_Ru_site_A": 1.47}, "Se_to_that_A": 4.97, "host_atoms_well_off_their_sites": 1, "over_the_lowest_form_eV": {"r²SCAN": 1.62}}], "lowest_form_over_the_lowest_state_of_Se_here_eV": {"r²SCAN": 0.9, "PBEsol": 1.08, "RPBE": 0.84}, "main_hops": [{"hop": 1, "between_forms": ["C", "A"], "atoms_that_move_A": [["Se", 1.52], ["Ru", 1.22]], "Se_at_the_top": {"height_A": 0.05, "neighbours_A": {"Ru": [2.19, 2.2, 2.44, 2.45]}, "next_atom_beyond_those_A": 2.77, "Voronoi_volume_A3": 14.2, "Bader_charge_e": -0.23}, "top_over_its_two_ends_eV": {"r²SCAN": [0.88, 1.04]}, "top_over_the_lowest_form_eV": {"r²SCAN": 1.04}}, {"hop": 2, "between_forms": ["B", "A"], "atoms_that_move_A": [["Se", 1.73], ["Ru", 1.09], ["Ru", 1.09]], "Se_at_the_top": {"height_A": 0.59, "neighbours_A": {"Ru": [2.2, 2.2, 2.43, 2.45, 2.51, 2.52, 2.61]}, "next_atom_beyond_those_A": 3.31, "Voronoi_volume_A3": 12.7, "Bader_charge_e": -0.31}, "top_over_its_two_ends_eV": {"r²SCAN": [1.13, 1.13]}, "top_over_the_lowest_form_eV": {"r²SCAN": 1.13}}, {"hop": 3, "between_forms": ["one that isn't listed", "one that isn't listed"], "atoms_that_move_A": [["Se", 2.76], ["Ru", 2.32], ["Ru", 2.21]], "Se_at_the_top": {"height_A": 1.42, "neighbours_A": {"Ru": [2.31, 2.35, 2.36, 2.43, 2.54, 2.55]}, "next_atom_beyond_those_A": 3.06, "Voronoi_volume_A3": 14.0, "Bader_charge_e": -0.29}, "top_over_the_lowest_form_eV": {"r²SCAN": 3.01}}, {"hop": 4, "between_forms": ["D", "C"], "atoms_that_move_A": [["Ru", 2.59], ["Se", 2.51], ["Ru", 2.48]], "Se_at_the_top": {"height_A": 1.0, "neighbours_A": {"Ru": [2.33, 2.44, 2.45, 2.46, 2.48, 2.65, 2.88, 2.91]}, "next_atom_beyond_those_A": 3.04, "Voronoi_volume_A3": 14.6, "Bader_charge_e": -0.32}, "top_over_its_two_ends_eV": {"r²SCAN": [1.46, 2.91]}, "top_over_the_lowest_form_eV": {"r²SCAN": 3.07}}], "lowest_route_along_[0001]": {"hops_in_a_repeat": 5, "repeat_A": {"[0001]": 4.26, "[4-510]": 0.0}, "highest_hop": 2, "migration_barrier_eV": {"r²SCAN": 1.13, "PBEsol": 1.07, "RPBE": 1.04}}, "lowest_route_along_[4-510]": {"hops_in_a_repeat": 7, "repeat_A": {"[0001]": 0.0, "[4-510]": 7.15}, "highest_hop": 4, "migration_barrier_eV": {"r²SCAN": 3.07, "PBEsol": 3.25, "RPBE": 2.89}}}], "result": {"in the perfect crystal": {"carried_in_r²SCAN_by": "Se in place of Ru, with one Ru vacancy", "activation_energy_eV": {"r²SCAN": 4.03, "PBEsol": 4.33, "RPBE": 3.78}}, "along [0001]": {"carried_in_r²SCAN_by": "Se as an interstitial, or on a site beside an interstitial Ru atom", "activation_energy_eV": {"r²SCAN": 2.04, "PBEsol": 2.15, "RPBE": 1.87}}, "along [4-510]": {"carried_in_r²SCAN_by": "Se in place of Ru, with one Ru vacancy", "activation_energy_eV": {"r²SCAN": 3.53, "PBEsol": 3.76, "RPBE": 3.28}}, "segregation_energy_eV_negative_if_bound": {"r²SCAN": -1.94, "PBEsol": -1.96, "RPBE": -1.78}, "easiest_top_over_the_lowest_state_in_the_perfect_crystal_eV": {"r²SCAN": 0.1, "PBEsol": 0.19, "RPBE": 0.1}, "easiest_direction_less_the_perfect_crystal_eV": {"r²SCAN": -2.0, "PBEsol": -2.18, "RPBE": -1.9}, "agreement": "The methods agree on the sign. In r²SCAN, PBEsol and RPBE the activation energy is lower along the boundary. They span 0.28 eV, or 13% of the largest.", "with_the_segregation_energy_counted": {"about": "That difference plus the segregation energy is the change in the activation energy of the flux of Se, while it's dilute and in equilibrium with the perfect crystal. A strongly bound one soon fills its sites, and then gains less.", "easiest_direction_less_the_perfect_crystal_eV": {"r²SCAN": -3.94, "PBEsol": -4.14, "RPBE": -3.68}, "agreement": "The methods agree on the sign. In r²SCAN, PBEsol and RPBE that flux has a lower activation energy along the boundary. They span 0.46 eV, or 11% of the largest."}, "log10_rates": {"about": "The common logarithm of (kT/h) exp(−E/kT), per second, with that activation energy as E. The prefactor is assumed, and entropies and correlation are left out, so it may be off by a few powers of ten.", "at_100_C": {"easiest direction": {"r²SCAN": -14.7, "PBEsol": -16.1, "RPBE": -12.4, "spread": 3.7}, "perfect crystal": {"r²SCAN": -41.5, "PBEsol": -45.6, "RPBE": -38.2, "spread": 7.4}}, "at_400_C": {"easiest direction": {"r²SCAN": -2.1, "PBEsol": -2.9, "RPBE": -0.9, "spread": 2.0}, "perfect crystal": {"r²SCAN": -17.0, "PBEsol": -19.3, "RPBE": -15.2, "spread": 4.1}}}}, "structures": {"of": "Se as an interstitial, or on a site beside an interstitial Ru atom, at the boundary, relaxed in r²SCAN", "cell_A": [[4.2623, 7.1544, 0.0], [-4.2623, 7.1544, 0.0], [0.0, 0.0, 24.4834]], "boundary_at_z_A": 12.24, "symbols": "Ru Ru Ru Ru Ru Ru Ru Ru Ru Ru Ru Ru Ru Ru Ru Ru Ru Ru Ru Ru Ru Ru Ru Ru Ru Ru Ru Ru Ru Ru Ru Ru Ru Ru Ru Ru Ru Ru Ru Ru Ru Ru Ru Ru Ru Ru Ru Ru Ru Ru Ru Ru Ru Ru Ru Ru Ru Ru Ru Ru Ru Ru Ru Ru Ru Ru Ru Ru Ru Ru Ru Ru Ru Ru Ru Ru Ru Ru Ru Ru Ru Ru Ru Ru Ru Ru Ru Ru Ru Ru Ru Ru Ru Ru Ru Ru Ru Ru Ru Ru Ru Ru Ru Ru Ru Ru Ru Ru Se", "lowest_form_A": [[1.07, 2.71, 0.56], [3.2, 4.31, 0.59], [1.07, 0.13, 0.99], [3.2, 1.68, 1.77], [1.07, 2.33, 22.51], [3.2, 6.45, 23.43], [1.07, 4.99, 23.68], [3.2, 1.66, 23.88], [1.07, 9.87, 0.56], [3.2, 11.46, 0.59], [1.07, 7.28, 0.99], [3.2, 8.84, 1.77], [1.07, 9.48, 22.51], [3.2, 13.6, 23.43], [1.07, 12.14, 23.68], [3.2, 8.81, 23.88], [1.07, 4.82, 2.04], [3.2, 6.3, 2.31], [1.07, 2.25, 3.1], [3.2, 3.8, 3.27], [1.07, 6.86, 3.8], [3.2, 1.22, 4.25], [1.07, 4.31, 4.73], [3.2, 5.84, 4.99], [1.07, 1.75, 5.68], [3.2, 3.28, 5.92], [1.06, 6.36, 6.47], [3.2, 0.72, 6.85], [1.06, 3.81, 7.39], [3.19, 5.34, 7.63], [1.06, 1.25, 8.28], [3.2, 2.78, 8.6], [1.04, 5.88, 9.08], [3.19, 0.23, 9.46], [1.05, 3.3, 10.04], [3.2, 4.79, 10.18], [0.93, 0.79, 10.91], [3.17, 2.28, 11.25], [1.16, 5.37, 11.59], [3.2, 4.42, 12.8], [1.09, 2.86, 12.83], [3.25, 6.98, 13.31], [1.16, 5.37, 14.06], [3.18, 2.33, 14.4], [0.96, 0.87, 14.78], [3.2, 4.86, 15.46], [1.06, 3.35, 15.63], [3.19, 0.29, 16.21], [1.05, 5.94, 16.57], [3.2, 2.83, 17.07], [1.07, 1.31, 17.38], [3.2, 5.42, 18.02], [1.07, 3.88, 18.27], [3.2, 0.79, 18.81], [1.07, 6.43, 19.21], [3.2, 3.36, 19.74], [1.07, 1.83, 19.96], [3.2, 5.9, 20.68], [1.07, 4.38, 20.95], [3.2, 1.31, 21.38], [1.07, 6.95, 21.82], [3.2, 3.9, 22.42], [1.06, 11.98, 2.05], [3.2, 13.46, 2.31], [1.06, 9.4, 3.1], [3.2, 10.95, 3.27], [1.06, 14.01, 3.8], [3.2, 8.37, 4.25], [1.06, 11.46, 4.73], [3.2, 13.0, 5.0], [1.06, 8.9, 5.68], [3.2, 10.43, 5.93], [1.07, 13.52, 6.47], [3.19, 7.88, 6.84], [1.06, 10.96, 7.38], [3.2, 12.49, 7.63], [1.06, 8.41, 8.28], [3.19, 9.94, 8.61], [1.09, 13.02, 9.08], [3.21, 7.35, 9.39], [1.07, 10.46, 10.06], [3.19, 11.98, 10.24], [1.2, 7.97, 10.89], [3.2, 9.51, 11.34], [0.98, 12.58, 11.6], [3.15, 11.72, 12.83], [1.08, 10.05, 12.83], [2.2, 14.44, 12.84], [0.99, 12.54, 14.06], [3.2, 9.57, 14.35], [1.18, 8.04, 14.77], [3.2, 12.04, 15.43], [1.07, 10.5, 15.62], [3.21, 7.43, 16.21], [1.08, 13.09, 16.57], [3.2, 10.01, 17.07], [1.07, 8.46, 17.37], [3.2, 12.57, 18.03], [1.06, 11.04, 18.27], [3.2, 7.95, 18.82], [1.07, 13.59, 19.21], [3.2, 10.51, 19.73], [1.07, 8.98, 19.96], [3.2, 13.06, 20.68], [1.07, 11.54, 20.95], [3.2, 8.47, 21.38], [1.07, 14.11, 21.82], [3.2, 11.05, 22.42], [0.2, 7.26, 12.84]], "top_of_the_easiest_route_A": [[1.07, 2.71, 0.56], [3.2, 4.31, 0.59], [1.07, 0.13, 0.99], [3.2, 1.68, 1.77], [1.07, 2.33, 22.51], [3.2, 6.45, 23.43], [1.07, 4.99, 23.68], [3.2, 1.66, 23.88], [1.07, 9.87, 0.56], [3.2, 11.46, 0.59], [1.07, 7.28, 0.99], [3.2, 8.84, 1.77], [1.07, 9.48, 22.51], [3.2, 13.6, 23.43], [1.07, 12.14, 23.68], [3.2, 8.81, 23.88], [1.07, 4.82, 2.05], [3.2, 6.3, 2.31], [1.07, 2.25, 3.1], [3.2, 3.8, 3.27], [1.07, 6.86, 3.8], [3.2, 1.22, 4.25], [1.07, 4.31, 4.73], [3.2, 5.85, 4.99], [1.07, 1.75, 5.66], [3.2, 3.28, 5.93], [1.06, 6.36, 6.47], [3.21, 0.73, 6.84], [1.06, 3.82, 7.38], [3.2, 5.34, 7.63], [1.06, 1.26, 8.2], [3.2, 2.79, 8.6], [1.06, 5.86, 9.09], [3.23, 0.23, 9.44], [1.07, 3.32, 10.05], [3.19, 4.82, 10.22], [1.06, 0.79, 10.68], [3.23, 2.32, 11.3], [1.07, 5.42, 11.62], [3.2, 4.47, 12.83], [1.07, 2.94, 12.84], [2.85, 7.09, 12.84], [1.07, 5.43, 14.03], [3.24, 2.35, 14.37], [1.07, 0.85, 14.97], [3.2, 4.87, 15.44], [1.07, 3.37, 15.62], [3.23, 0.28, 16.22], [1.07, 5.92, 16.57], [3.2, 2.85, 17.07], [1.07, 1.32, 17.45], [3.2, 5.42, 18.03], [1.07, 3.89, 18.28], [3.21, 0.79, 18.82], [1.07, 6.43, 19.21], [3.2, 3.36, 19.74], [1.07, 1.82, 19.98], [3.2, 5.9, 20.68], [1.07, 4.39, 20.95], [3.2, 1.31, 21.38], [1.07, 6.96, 21.82], [3.2, 3.89, 22.42], [1.06, 11.98, 2.04], [3.2, 13.46, 2.31], [1.07, 9.4, 3.1], [3.2, 10.95, 3.27], [1.07, 14.02, 3.79], [3.19, 8.38, 4.25], [1.06, 11.46, 4.73], [3.2, 13.0, 4.99], [1.07, 8.9, 5.69], [3.2, 10.44, 5.93], [1.06, 13.52, 6.46], [3.19, 7.88, 6.84], [1.06, 10.96, 7.38], [3.2, 12.5, 7.63], [1.06, 8.41, 8.31], [3.19, 9.94, 8.6], [1.07, 13.05, 9.06], [3.16, 7.39, 9.44], [1.07, 10.44, 10.05], [3.2, 11.98, 10.22], [1.07, 7.96, 11.06], [3.16, 9.47, 11.3], [1.06, 12.54, 11.56], [3.2, 11.62, 12.83], [1.07, 10.06, 12.83], [3.55, 14.25, 12.84], [1.06, 12.57, 14.09], [3.16, 9.51, 14.37], [1.07, 7.99, 14.61], [3.2, 12.03, 15.44], [1.07, 10.49, 15.62], [3.17, 7.44, 16.22], [1.07, 13.1, 16.6], [3.2, 10.0, 17.07], [1.07, 8.47, 17.35], [3.2, 12.57, 18.03], [1.07, 11.03, 18.28], [3.19, 7.94, 18.82], [1.07, 13.59, 19.22], [3.2, 10.51, 19.74], [1.07, 8.98, 19.95], [3.2, 13.06, 20.68], [1.07, 11.54, 20.95], [3.19, 8.46, 21.38], [1.07, 14.11, 21.83], [3.2, 11.05, 22.42], [5.33, 7.49, 12.83]]}, "notes_on_the_results": {"doubts": ["For Se in place of Ru, with one Ru vacancy, at the boundary: its highest hop along [0001] moves 4 atoms at once, by 9.0 Å in all, in a cell only 8.3 Å wide, so its barrier may depend on that width.", "For Se as an interstitial, or on a site beside an interstitial Ru atom, at the boundary: its highest hop along [4-510] moves 3 atoms at once, by 7.6 Å in all, in a cell only 8.3 Å wide, so its barrier may depend on that width."]}, "run_times": ["search for forms and paths on the learned potential PET-MAD, 36 runs (95 to 109 atoms): 2 to 2,913 s each on 8 vCPUs (AMD EPYC, AMD EPYC 9755, Intel Xeon).", "search for forms and paths on the learned potential PET-MAD, 4 runs (107 to 109 atoms): 37 to 6,209 s each on 16 vCPUs (AMD EPYC, AMD EPYC 9755, Intel Xeon).", "force constants on the learned potential PET-MAD, from which DFT's optimiser starts, 31 runs (107 to 109 atoms): 28 to 312 s each on 8 vCPUs (AMD EPYC, AMD EPYC 9755, Intel Xeon).", "r²SCAN relaxations of forms, paths and saddles in the DFT code, 41 runs (107 to 109 atoms): 13 to 201 s each on one H100.", "r²SCAN single point, with a search for lower electronic states, in the DFT code, 20 runs (107 to 109 atoms): 36 to 68 s each on one H100.", "PBEsol stresses of the perfect crystal, for its lattice, in the DFT code (2 atoms): 13 s on 16 vCPUs (AMD EPYC).", "PBEsol single point, with a search for lower electronic states, in the DFT code, 13 runs (95 to 109 atoms): 238 to 878 s each on 8 vCPUs (AMD EPYC, AMD EPYC 9755, Intel Xeon).", "RPBE stresses of the perfect crystal, for its lattice, in the DFT code (2 atoms): 13 s on 16 vCPUs (AMD EPYC).", "RPBE single point, with a search for lower electronic states, in the DFT code, 13 runs (95 to 109 atoms): 251 to 791 s each on 8 vCPUs (AMD EPYC, AMD EPYC 9755, Intel Xeon).", "r²SCAN single point, with a search for lower electronic states, in the DFT code (108 atoms): 37 s on one H200.", "r²SCAN relaxations of forms, paths and saddles in the DFT code, 5 runs (95 to 96 atoms): 254 to 558 s each on 8 vCPUs (AMD EPYC 9755).", "r²SCAN single point, with a search for lower electronic states, in the DFT code, 6 runs (95 to 96 atoms): 676 to 1,302 s each on 8 vCPUs (AMD EPYC, AMD EPYC 9755)."]}